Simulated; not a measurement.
{"formula": "Bi2SbTe", "space_group": "R-3m", "property": "relaxed structure and formation energy", "method": {"name": "r²SCAN+rVV10", "program": "dft", "known_error": "On compounds with a large volume per atom in our tests, it missed measured formation enthalpies by 0.06 eV per atom and volumes by 1.7% on average. Its competing phases and elements may have used any of our builds. Put on one zero, their energies agreed within 0.13 meV per atom in nine of ten, but about one magnetic run in fifty ended in another state."}, "notes": ["A learned potential took the relaxation's first steps, and DFT finished it. No distortion of lower symmetry was looked for, except any that an order of spins or orbitals brings, so the crystal may be unstable against one.", "The values with spin–orbit coupling rest on a further run, with no atom moved. All the others leave it out.", "The hull is built from a list of measured and predicted phases of these elements, in the same method. Most of those were relaxed by a learned potential and then loosely by DFT, which in a few left the potential's cell as it was.", "Without spin–orbit coupling, which lowers free atoms of Tl, Pb, Bi and Po, the cohesive energy is too high.", "The states at the Fermi level are averaged over about 0.1 eV.", "The formation energy is relative to rhombohedral Bi, rhombohedral Sb and trigonal Te.", "Our list of phases has no other structure of this formula, so none was compared."], "structure": {"cell": {"a": 4.467, "c": 22.453}, "sites": [["Bi", "6c", 0, 0, 0.2535], ["Sb", "3a", 0, 0, 0], ["Te", "3b", 0, 0, 0.5]], "relaxed_in": "r²SCAN+rVV10", "before_relaxation": {"source": "a calculated one from the Alexandria database", "space_group": "R-3m", "cell": {"a": 4.596, "c": 21.906}, "sites": [["Bi", "6c", 0, 0, 0.2532], ["Sb", "3a", 0, 0, 0], ["Te", "3b", 0, 0, 0.5]]}}, "values": {"formation_energy_eV_per_atom": -0.038, "energy_above_hull_meV_per_atom": null, "cohesive_energy_eV_per_atom": 2.64, "band_gap_eV": 0.0, "states_at_fermi_level_per_eV_per_atom": 0.73, "unenhanced_sommerfeld_coefficient_mJ_per_K2_per_mol_of_atoms": 1.72, "density_g_per_cm3": 8.57, "volume_Å3_per_atom": 32.34, "magnetic_order": "none", "formation_energy_with_spin_orbit_eV_per_atom": -0.037, "band_gap_with_spin_orbit_eV": 0.0, "states_at_fermi_level_with_spin_orbit_per_eV_per_atom": null, "dimensions_of_bonding": 3, "is_polar": false, "nearest_neighbours_Å": {"Bi–Sb": 3.14, "Bi–Te": 3.23}, "neighbours": {"Bi": "3 Sb at 3.14 Å and 3 Te at 3.23 Å", "Sb": "6 Bi at 3.14 Å [octahedron]", "Te": "6 Bi at 3.23 Å [TeBi₆ octahedron]"}, "lowest_mixture_of_other_formulas": null, "energy_above_that_mixture_meV_per_atom": null}, "notes_on_the_results": {"notes": ["Through its 3 Te, Bi shares edges with 3 Bi, and corners with 9 Bi (Bi–Te–Bi 87 to 180°). That count leaves out Sb.", "No lower state came from starting with parallel or opposed spins.", "No value is given for the states at the Fermi level with spin–orbit coupling, since the k-mesh may be too coarse for them."]}, "run_times": {"relaxation_and_ground_state": ["The learned potential PET-MAD, first guess at the structure, which DFT may not use (4 atoms): 18 s on 4 vCPUs (Intel Xeon).", "r²SCAN+rVV10 single point, 7 runs: from 8 s (4 atoms, 64 k-points, spin-polarised) to 12 s (4 atoms, 256 k-points, spin-polarised, light settings) on 4 vCPUs (AMD EPYC), summing to 66 s.", "r²SCAN+rVV10 single point, 2 runs (8 atoms, 128 k-points, spin-polarised, light settings): 6 to 9 s each on 16 vCPUs (AMD EPYC).", "r²SCAN+rVV10 relaxation (4 atoms, 338 k-points, 4 steps): 13 s on 4 vCPUs (AMD EPYC).", "r²SCAN+rVV10 relaxation (4 atoms, 1,728 k-points, 4 steps): 12 s on 16 vCPUs (AMD EPYC).", "r²SCAN+rVV10 single point with band energies (4 atoms, 392 k-points, bands at 180 k-points): 14 s on 4 vCPUs (AMD EPYC).", "r²SCAN+rVV10 single point with density of states (4 atoms, 1,323 k-points): 7 s on 16 vCPUs (AMD EPYC).", "r²SCAN+rVV10+SOC single point with density of states (4 atoms, 1,323 k-points): 15 s on 16 vCPUs (AMD EPYC).", "Together these used 20 vCPU-minutes."]}}